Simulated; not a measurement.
{"formula": "BaAgPuS3", "space_group": "Cmcm", "property": "relaxed structure and formation energy", "method": {"name": "r²SCAN+rVV10", "program": "dft", "known_error": "On compounds of Pa to Cm in our tests, with or without rVV10, it missed over 50 measured formation enthalpies by 0.07 to 0.08 eV per atom and 147 volumes by 2.2% on average."}, "notes": ["A learned potential took the relaxation's first steps, and DFT finished it. No distortion of lower symmetry was looked for, except any that an order of spins or orbitals brings, so the crystal may be unstable against one.", "The values with spin–orbit coupling rest on a further run, with no atom moved and the spins started along c. All the others leave it out. With Pa to Cm we haven't tested the coupling's effect on the formation energy against measurement, and it can differ much between functionals and between programs.", "The hull is built from a list of measured and predicted phases of these elements, in the same method. Most of those were relaxed by a learned potential and then loosely by DFT, which in a few left the potential's cell as it was.", "In our tests the cohesive energies of 22 transition metals missed by 0.4 eV per atom on average, and a compound carries its elements' errors in proportion.", "In our tests the cohesive energies of Th to Cm missed by up to 1 eV per atom.", "The density takes Pu's mass number as 244.", "A label such as S1 counts that element's sites, in the structure's order.", "Our list of phases has no other structure of this formula, so none was compared.", "A partly filled 5f shell has several states in r²SCAN, and a calculation can end in one that is up to 0.1 eV per atom above the lowest, with another gap and another ranking of the magnetic orders.", "The moments on plutonium are the spins alone, without the orbital moment, which opposes the spin and is usually as large or larger. The real moments on plutonium, and their order, may be quite different, or they may vanish. With five 5f electrons plutonium's real moment is about 1 μB at most, and with six it is zero, so a larger spin here doesn't mean a larger real moment.", "Plutonium has no stable isotope, so this crystal is radioactive.", "r²SCAN+rVV10 can choose the wrong magnetic order, or give one to a crystal that really has none."], "caution": "Some of these results are doubtful; see the notes after them.", "structure": {"cell": {"a": 4.169, "b": 13.641, "c": 10.421}, "sites": [["Ag", "4c", 0, 0.4696, 0.25], ["Ba", "4c", 0, 0.747, 0.25], ["Pu", "4a", 0, 0, 0], ["S", "4c", 0, 0.0782, 0.25], ["S", "8f", 0, 0.3644, 0.053]], "relaxed_in": "r²SCAN+rVV10", "before_relaxation": {"source": "a calculated one from the Alexandria database", "space_group": "Cmcm", "cell": {"a": 4.201, "b": 13.747, "c": 10.431}, "sites": [["Ag", "4c", 0, 0.4681, 0.25], ["Ba", "4c", 0, 0.7453, 0.25], ["Pu", "4a", 0, 0, 0], ["S", "4c", 0, 0.0754, 0.25], ["S", "8f", 0, 0.3668, 0.0503]]}}, "values": {"formation_energy_eV_per_atom": -1.8, "energy_above_hull_meV_per_atom": 0, "cohesive_energy_eV_per_atom": 4.85, "band_gap_eV": 0.49, "gap_is_direct": false, "least_direct_gap_eV": 0.76, "density_g_per_cm3": 6.56, "volume_Å3_per_atom": 24.69, "magnetic_order": "ferromagnetic", "kind_of_order_is_decided_in_this_method": false, "net_moment_μB_per_formula_unit": 5.0, "formation_energy_with_spin_orbit_eV_per_atom": -1.784, "band_gap_with_spin_orbit_eV": 0.51, "dimensions_of_bonding": 3, "is_polar": false, "nearest_neighbours_Å": {"Ag–S": 2.5, "Pu–S": 2.82, "Ba–S": 3.11}, "neighbours": {"Ag": "4 S (2 at 2.50 and 2 at 2.56 Å) and 4 Pu at 3.36 Å [AgS₄ tetrahedron]", "Ba": "8 S (2 at 3.11, 4 at 3.34 and 2 at 3.50 Å)", "Pu": "6 S (2 at 2.82 and 4 at 2.84 Å) and 4 Ag at 3.36 Å [PuS₆ octahedron, angles 86 to 94°]", "S1": "2 Ag at 2.56 Å (109° apart), 2 Pu at 2.82 Å and 2 Ba at 3.11 Å", "S2": "1 Ag at 2.50 Å, 2 Pu at 2.84 Å and 3 Ba (2 at 3.34 and 1 at 3.50 Å)"}, "shortest_distances_of_other_pairs_Å": {"Ag–Ba": 3.68}, "lowest_mixture_of_other_formulas": [{"formula": "BaPu2S5", "space_group": "P2_1/c", "share_of_atoms": 0.571, "formation_energy_eV_per_atom": -2.024, "structure_is_by_analogy": true}, {"formula": "Ba4PuS6", "space_group": "R-3c", "share_of_atoms": 0.262, "formation_energy_eV_per_atom": -2.31, "structure_is_by_analogy": true}, {"formula": "Ag", "share_of_atoms": 0.167}], "energy_above_that_mixture_meV_per_atom": -38}, "notes_on_the_results": {"notes": ["Through its 4 S, Ag shares edges with 3 Ba and 4 Pu, and corners with 2 Ag (Ag–S–Ag 109°) and 4 Ba. Through its 8 S, Ba shares faces with 2 Ba, edges with 3 Ag, 4 Ba and 6 Pu, and corners with 4 Ag and 4 Pu. Through its 6 S, Pu shares edges with 4 Ag, 6 Ba and 2 Pu, and corners with 4 Ba and 2 Pu (Pu–S–Pu 135°).", "The formation energy is relative to fcc Ag, bcc Ba, distorted δ-Pu (not its usual form, antiferromagnetic in r²SCAN+rVV10, unlike the real metal) and orthorhombic S₈.", "The magnetic order is undecided, since the lowest states are too close to rank with confidence.", "The gap depends on the order: in r²SCAN+rVV10 and on the same k-points, another state, with opposed spins and no net moment, has a gap that is 0.05 eV wider.", "The band gap is indirect, from Γ to a point near k = (0.45, 0, 0). Both edges of the gap belong to the majority spin. The least direct gap within one spin lies at a point near k = (0.44, 0, 0). r²SCAN puts the filled 5f levels of plutonium too high and the empty ones too low, so the real gap may be much wider than r²SCAN's. Here k is in the reciprocal axes of the conventional cell."]}, "run_times": {"relaxation_and_ground_state": ["The learned potential PET-OMat, first guess at the structure, which DFT may not use (12 atoms): 8 s on 4 vCPUs (AMD EPYC).", "r²SCAN+rVV10 single point, 4 runs (12 atoms, 48 k-points, spin-polarised): from 53 s (light settings) to 1.7 min on 4 vCPUs (Intel Xeon), summing to 5.7 min.", "r²SCAN+rVV10 single point, 10 runs (spin-polarised): from 35 s (24 atoms, 24 k-points, light settings) to 2.9 min (24 atoms, 72 k-points) on 16 vCPUs, summing to 11 min.", "r²SCAN+rVV10 relaxation (12 atoms, 80 k-points, spin-polarised, 7 steps): 3.6 min on 16 vCPUs (Intel Xeon).", "r²SCAN+rVV10 single point with band energies, 3 runs (12 atoms, spin-polarised): from 41 s (48 k-points, bands at 16 k-points) to 98 s (144 k-points, bands at 100 k-points) on 16 vCPUs (Intel Xeon), summing to 3.5 min.", "r²SCAN+rVV10+SOC single point with band energies (12 atoms, 48 k-points, bands at 16 k-points): 4.2 min on 16 vCPUs (Intel Xeon).", "Together these used 6.4 vCPU-hours."]}}